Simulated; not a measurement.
{"formula": "Ba2V2O7", "space_group": "P-1", "property": "electric field gradients and quadrupole couplings", "method": {"name": "r²SCAN", "program": "dft", "known_error": "In our tests on 74 crystals, 83 quadrupole couplings of various elements lay typically 10% from the measured ones, and within 25% four times in five, though small ones can be far off."}, "notes": ["The gradients are for atoms at rest. Vzz is the tensor's principal value of largest size. A coupling is the size of eQVzz/h, for the isotope's tabulated quadrupole moment Q (Stone, IAEA, INDC(NDS)-0833, 2021). A site's number counts its element's sites in the structure's order.", "The remaining notes are on the crystal's structure and ground state.", "A crystal with this formula and space group has been made, but this one began from another, predicted structure, and needn't have the same arrangement of atoms.", "In our tests on thirteen oxides of pentavalent V, the gap in r²SCAN was from 13% narrower than the measured one to 30% wider, and more often wider."], "caution": "Some of these results are doubtful; see the notes after them.", "structure": {"cell": {"a": 7.105, "b": 7.378, "c": 7.632, "alpha": 89.06, "beta": 63.13, "gamma": 84.05}, "sites": [["Ba", "2i", 0.1986, 0.4334, 0.2257], ["Ba", "2i", 0.2591, 0.8558, 0.8059], ["V", "2i", 0.2126, 0.947, 0.3433], ["V", "2i", 0.3324, 0.339, 0.7347], ["O", "2i", 0.0357, 0.8978, 0.6071], ["O", "2i", 0.1516, 0.2315, 0.9286], ["O", "2i", 0.2174, 0.4335, 0.5983], ["O", "2i", 0.2221, 0.7986, 0.1799], ["O", "2i", 0.3699, 0.1104, 0.2334], ["O", "2i", 0.3984, 0.5082, 0.8406], ["O", "2i", 0.4453, 0.8187, 0.4017]], "relaxed_in": "r²SCAN", "starting_structure": "a guess, made by putting other elements into another crystal's structure, and relaxing or resizing it with learned potentials"}, "values": {"sites": {"Ba1": {"Vzz_1e21_V_per_m2": 8.35, "asymmetry": 0.84, "isotope": "137Ba", "quadrupole_coupling_size_MHz": 47.7, "highest_NQR_line_MHz": 26.5}, "Ba2": {"Vzz_1e21_V_per_m2": -11.3, "asymmetry": 0.63, "isotope": "137Ba", "quadrupole_coupling_size_MHz": 64.2, "highest_NQR_line_MHz": 34.2}, "V1": {"Vzz_1e21_V_per_m2": 6.36, "asymmetry": 0.82, "Vzz_axis": "at 82° to its shortest bond (to O)", "isotope": "51V", "quadrupole_coupling_size_MHz": 7.99, "highest_NQR_line_MHz": 1.59}, "V2": {"Vzz_1e21_V_per_m2": -2.03, "asymmetry": 0.42, "Vzz_axis": "at 13° to its shortest bond (to O)", "isotope": "51V", "quadrupole_coupling_size_MHz": 2.55, "highest_NQR_line_MHz": 0.536}, "O1": {"Vzz_1e21_V_per_m2": -3.08, "asymmetry": 0.43, "isotope": "17O", "quadrupole_coupling_size_MHz": 1.91, "highest_NQR_line_MHz": 0.553}, "O2": {"Vzz_1e21_V_per_m2": -1.89, "asymmetry": 0.53, "isotope": "17O", "quadrupole_coupling_size_MHz": 1.17, "highest_NQR_line_MHz": 0.333}, "O3": {"Vzz_1e21_V_per_m2": 1.57, "asymmetry": 0.98, "isotope": "17O", "quadrupole_coupling_size_MHz": 0.975, "highest_NQR_line_MHz": 0.259}, "O4": {"Vzz_1e21_V_per_m2": -3.08, "asymmetry": 0.45, "isotope": "17O", "quadrupole_coupling_size_MHz": 1.9, "highest_NQR_line_MHz": 0.551}, "O5": {"Vzz_1e21_V_per_m2": -2.54, "asymmetry": 0.21, "isotope": "17O", "quadrupole_coupling_size_MHz": 1.57, "highest_NQR_line_MHz": 0.468}, "O6": {"Vzz_1e21_V_per_m2": 1.81, "asymmetry": 0.9, "isotope": "17O", "quadrupole_coupling_size_MHz": 1.12, "highest_NQR_line_MHz": 0.302}, "O7": {"Vzz_1e21_V_per_m2": 4.25, "asymmetry": 0.26, "isotope": "17O", "quadrupole_coupling_size_MHz": 2.63, "highest_NQR_line_MHz": 0.778}}}, "ground_state": {"method": "r²SCAN", "program": "dft", "energy_above_hull_meV_per_atom": 48, "magnetic_order": "none"}, "notes_on_the_results": {"notes": ["By Löwdin's projections, V1's d orbitals hold 3.22 electrons, and dxy + dx²−y² − (dxz + dyz)/2 − dz² is +0.22, with z along the axis of Vzz; V2's d orbitals hold 3.29 electrons, and dxy + dx²−y² − (dxz + dyz)/2 − dz² is −0.05, with z along the axis of Vzz. These counts move charge from anions to cations, so they compare only between sites with like neighbours, and to about 0.03 electron. A positive imbalance makes Vzz more positive, but uneven p orbitals, which aren't counted, often outweigh it.", "Where the asymmetry is near 1, Vzz's sign and axis say little.", "The remaining notes are on the crystal's structure and ground state.", "The crystal lies 48 meV per atom above another structure of this formula, one from the Materials Project in space group P-1 too but with its atoms arranged differently."]}, "run_times": {"this_property": ["r²SCAN single point with electric field gradients (22 atoms, 120 k-points): 13 s on 16 vCPUs (AMD EPYC).", "r²SCAN single point (22 atoms, 120 k-points): 20 s on 16 vCPUs (AMD EPYC).", "Together these used 8.8 vCPU-minutes."]}}